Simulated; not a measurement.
{"stack_from_the_bottom_up": "Mo(110) | 4 atomic planes of Ta(110) | Cu(111)", "subject": "The electrical resistance and the adhesion of a thin crystalline layer between two conductors, as at the floor of a via in a chip's wiring.", "series": ["Mo(110) | 4 atomic planes of Ta(110) | another conductor (what changes is that conductor, and with it the match of the lattices)", "Cu(111) | 4 atomic planes of Ta(110) | another conductor (what changes is that conductor, and with it the match of the lattices)", "Liners between Mo(110) and Cu(111) (what changes is the liner, which is one sheet, a film of about 1 nm, or a few such films)"], "method": {"structure": "Plane-wave PAW r²SCAN in our DFT code, at 0 K, with a smooth cutoff centred on 450 eV and no spin–orbit coupling. The slab has 108 atoms and 50 Å², with vacuum beyond it and a dipole correction. Its crystals share one plane lattice, at which each bulk was relaxed along the normal. Each lead's outer planes keep that bulk's spacing, and the upper ones move as one block. The rest was relaxed with 16 k-points in the plane and 0.2 eV of Gaussian smearing, without spin.", "search": "The learned potentials PET-MAD-XS and PET-MAD proposed forms, in 360 relaxations and short anneals. Those varied each crystal's translation and twin, and the number of each lead's atoms at its face (by whole formula units), which come from or go to its bulk. 2 of 2 independent searches ended within 0.01 J/m² of PET-MAD's lowest. r²SCAN relaxed 5 forms, and the lowest that kept both leads' crystals whole is given. The faces, their terminations and orientation, and the repeat were chosen, and not searched. The interfaces were kept sharp, so mixing and reaction weren't tried.", "resistance": "Landauer transmission at zero bias between two semi-infinite perfect crystals, from plane-wave PAW DFT in our DFT code, in r²SCAN, PBEsol and LAK (the meta-GGA of Lebeda, Aschebrock and Kümmel), all on one structure. The junction's potential comes from a slab of 188 atoms, with about 15 Å or more of each crystal, k-points that span 38 Å or more, a Gaussian smearing of 0.1 eV and no search for lower electronic states. Each crystal's potential comes from a bulk run of its own. The plane waves fade out smoothly around 450 eV in r²SCAN, 360 eV in PBEsol and 570 eV in LAK. The conductance per area, G, is averaged over the electrons' energies at 300 K, with the atoms at rest, and is summed over 112 inequivalent k-points in r²SCAN, on a fixed mesh of 22×10. With G₁ and G₂ the perfect crystals' ballistic conductances, the specific resistance is 1/G − (1/G₁ + 1/G₂)/2, a formula that takes the arriving electrons' directions to be randomised. 1 fΩ m² is 10⁻¹⁵ Ω m².", "adhesion": "The work of adhesion parts two materials. A bare lead is left with a perfect, pure face, for which any atoms come from or go to its bulk, and a film stays on its other side. Each half keeps the stack's plane lattice, and was shaken and relaxed by r²SCAN, with no search for reconstructions. The energies are single points with 32 k-points and 0.15 eV of smearing, extrapolated to none, each with a search for lower electronic states, which tries other magnetic orders in r²SCAN only. PBEsol and RPBE use r²SCAN's structures, scaled evenly to their own mean volume of the two leads."}, "checks_and_errors": {"resistance": "This method missed its lab check. On sharp joins of 27 pairs of elemental metals, the main method differed from the resistances measured in cold, mostly sputtered multilayers by a factor of 1.8 on average, with 16 too high, and several off by over threefold. A magnet counted by a quarter of the sum of its two spins' resistances. Without the 4 pairs that mix most in those samples the mean factor was 1.6. Where two pairs' measurements differ by over 75%, it ordered them rightly 83% of the time. Through a layer of h-BN it was many orders of magnitude under the one measurement, whose transferred sheet may not have been in clean contact. We found no usable measurement for a conducting liner, a residue or a compound's join. As a second code, SIESTA with TBtrans repeated 88 of our smaller junctions in PBEsol, on the same structures and by the same formula. Of those, 53 had a liner or residue, and 81 were drawn at random. It gave no result on 2 more. It hadn't finished 2 more. Our DFT code's whole resistance differed from SIESTA's by a median 1.9%, and by at most 17%.", "adhesion": "Works of adhesion missed our lab check, on 12 similar pairs, nearly all with Cu. Clean cells at 0 K differed from the measurements, most of which were made hot, by 99% of their size on average (10 too high).", "our_tests_of_these_stacks": "In 12 stacks, longer leads with refined k-points moved the resistance by under 4%, but by 9% through graphene. In eight, denser k-points moved the work by under 1%. Relaxing 4 Å more of each lead moved the work by up to 3%, and the resistance by up to 4% in six joins and by 5, 9 and 21% through three crystalline films. In 11 such stacks drawn at random, a search of twice the effort from another seed found a form over 0.01 J/m² lower once, by 0.08 J/m². The match matters more: Mo(001) | TiN(001) | Mo(001) had about three times the resistance and twice the adhesion with Mo[100] along TiN[110], atom for atom, as with their cube axes aligned, at 8:9 cells.", "limits": "The film has no vacancies or grain boundaries, and its atoms are at rest, so it lacks a real film's own resistivity, and its resistance needn't rise with its thickness. A real liner is often amorphous, off its formula or oxidised. A small repeat has no widely spaced misfit dislocations, and fixes the crystals' orientation and strain."}, "layers_in_r²SCAN": {"lower Mo": {"crystal": "bcc", "surface_cells": 7, "principal_strains_in_the_plane_percent": [0.8, 0.8], "strain_along_the_normal_percent": -0.7}, "Ta": {"crystal": "bcc", "surface_cells": 7, "principal_strains_in_the_plane_percent": [-3.9, -3.9], "height_from_its_lowest_atom_to_its_highest_A": 7.31, "mean_and_largest_distance_of_an_atom_from_its_crystal's_site_A": [0.02, 0.05], "least_angle_between_its_closest_rows_and_those_of_the_crystal_below_deg": 0}, "upper Cu": {"crystal": "fcc", "surface_cells": 9, "principal_strains_in_the_plane_percent": [2.6, -2.3], "strain_along_the_normal_percent": -0.1, "least_angle_between_its_closest_rows_and_those_of_the_crystal_below_deg": 6}, "atoms_added_to_the_lower_and_the_upper_lead's_perfect_face": [0, 0]}, "resistance": {"by_method": {"r²SCAN": {"specific_resistance_fOhm_m2": 2.12, "conductance_per_fOhm_m2": 0.3329, "perfect_crystal's_ballistic_conductance_per_fOhm_m2": {"lower Mo": 1.14, "upper Cu": 1.11}, "percent_of_channels_reflected": {"lower Mo": 70.9, "upper Cu": 70.1}, "percent_that_must_reflect_for_want_of_a_channel_at_the_same_wavevector_of_this_cell": {"lower Mo": 19.0, "upper Cu": 17.0}, "change_in_the_resistance_on_every_other_k_point_percent": -1.8}, "PBEsol": {"specific_resistance_fOhm_m2": 2.05, "conductance_per_fOhm_m2": 0.3426, "perfect_crystal's_ballistic_conductance_per_fOhm_m2": {"lower Mo": 1.18, "upper Cu": 1.11}, "percent_of_channels_reflected": {"lower Mo": 71.0, "upper Cu": 69.2}, "percent_that_must_reflect_for_want_of_a_channel_at_the_same_wavevector_of_this_cell": {"lower Mo": 20.0, "upper Cu": 15.0}, "change_in_the_resistance_on_every_other_k_point_percent": 0.3}, "LAK": {"specific_resistance_fOhm_m2": 2.18, "conductance_per_fOhm_m2": 0.3243, "perfect_crystal's_ballistic_conductance_per_fOhm_m2": {"lower Mo": 1.1, "upper Cu": 1.11}, "percent_of_channels_reflected": {"lower Mo": 70.5, "upper Cu": 70.9}, "percent_that_must_reflect_for_want_of_a_channel_at_the_same_wavevector_of_this_cell": {"lower Mo": 19.0, "upper Cu": 20.0}, "change_in_the_resistance_on_every_other_k_point_percent": -5.0}}, "range_across_methods_as_percent_of_their_mean": 6.3, "what_it_adds_to_a_via_of_10_by_10_nm_in_r²SCAN_ohm": 21.2}, "adhesion": {"lower Mo | Ta": {"work_of_adhesion_J_m2": {"r²SCAN": 5.94, "PBEsol": 6.08, "RPBE": 5.21}, "work_functions_of_the_parted_faces_in_r²SCAN_eV": {"lower half": 4.48, "upper half": 4.98}}, "Ta | upper Cu": {"work_of_adhesion_J_m2": {"r²SCAN": 3.64, "PBEsol": 3.77, "RPBE": 2.91}, "work_functions_of_the_parted_faces_in_r²SCAN_eV": {"lower half": 4.99, "upper half": 4.86}}}, "other_low_forms": [{"r²SCAN_energy_over_the_given_form_J_m2": 0.017, "r²SCAN_specific_resistance_fOhm_m2": 2.21}], "with_copper_for_comparison": {"Cu(111) | 4 atomic planes of Ta(110) | Cu(111)": {"specific_resistance_fOhm_m2": {"r²SCAN": 1.41, "PBEsol": 1.27, "LAK": 1.63}, "work_of_adhesion_J_m2": {"r²SCAN": 3.49, "PBEsol": 3.61, "RPBE": 2.76}}}, "bonds_and_charges_in_r²SCAN": {"lower Mo | Ta": {"spacing_of_the_two_first_layers_A": 2.29, "their_ranges_of_heights_A": [0.0, 0.0], "pairs_of_the_two_materials": {"Mo-Ta": {"shortest_A": 2.78, "within_3.48_A": {"per_nm2": 56.1, "mean_A": 3.0}}}, "atoms_at_the_interface": {"lower Mo": {"Mo": {"atoms": 7, "mean_bader_charge_e": -0.16}}, "Ta": {"Ta": {"atoms": 7, "mean_bader_charge_e": 0.15}}}}, "Ta | upper Cu": {"spacing_of_the_two_first_layers_A": 2.31, "their_ranges_of_heights_A": [0.03, 0.1], "pairs_of_the_two_materials": {"Ta-Cu": {"shortest_A": 2.69, "within_3.32_A": {"per_nm2": 48.1, "mean_A": 2.82}}}, "atoms_at_the_interface": {"Ta": {"Ta": {"atoms": 7, "mean_bader_charge_e": 0.22}}, "upper Cu": {"Cu": {"atoms": 9, "mean_bader_charge_e": -0.2}}}}, "the leads' deeper relaxed planes": {"lower Mo": {"Mo": {"atoms": 14, "mean_bader_charge_e": 0.0}}, "upper Cu": {"Cu": {"atoms": 18, "mean_bader_charge_e": -0.01}}}, "net_bader_charge_e_per_nm2": {"lower Mo": -2.2, "Ta": 6.1, "upper Cu": -3.9}}, "structure": {"about": "The relaxed slab. Its first 14 atoms and its next 18 are perfect crystal, which the lower and the upper lead continue.", "cell_A": [[4.4922, 0.0, 0.0], [-2.2461, 11.1176, 0.0], [0.0, 0.0, 42.0]], "atoms_A": [["Mo", 2.246, 4.765, 8.712], ["Mo", 0.0, 3.176, 8.712], ["Mo", 2.246, 1.588, 8.712], ["Mo", 0.0, 0.0, 8.712], ["Mo", 0.0, 9.529, 8.712], ["Mo", 2.246, 7.941, 8.712], ["Mo", 0.0, 6.353, 8.712], ["Mo", 2.246, 3.176, 6.5], ["Mo", 0.0, 1.588, 6.5], ["Mo", 2.246, 0.0, 6.5], ["Mo", 2.246, 9.529, 6.5], ["Mo", 0.0, 7.941, 6.5], ["Mo", 2.246, 6.353, 6.5], ["Mo", 0.0, 4.765, 6.5], ["Cu", -1.247, 9.914, 33.439], ["Cu", 3.245, 0.032, 33.439], ["Cu", 0.999, 1.267, 33.439], ["Cu", 3.245, 2.502, 33.439], ["Cu", 0.999, 3.738, 33.439], ["Cu", 3.245, 4.973, 33.439], ["Cu", 0.999, 6.208, 33.439], ["Cu", -1.247, 7.444, 33.439], ["Cu", 0.999, 8.679, 33.439], ["Cu", 0.195, 9.914, 35.501], ["Cu", 0.195, 0.032, 35.501], ["Cu", 2.441, 1.267, 35.501], ["Cu", 0.195, 2.502, 35.501], ["Cu", 2.441, 3.738, 35.501], ["Cu", 0.195, 4.973, 35.501], ["Cu", 2.441, 6.208, 35.501], ["Cu", 0.195, 7.444, 35.501], ["Cu", 2.441, 8.679, 35.501], ["Mo", 2.248, 9.53, 15.332], ["Mo", 0.002, 7.942, 15.331], ["Mo", 2.248, 6.353, 15.331], ["Mo", 0.002, 4.765, 15.331], ["Mo", 2.248, 3.177, 15.331], ["Mo", 0.002, 1.589, 15.331], ["Mo", 2.248, 0.0, 15.331], ["Mo", 2.249, 7.942, 13.14], ["Mo", 0.003, 6.353, 13.14], ["Mo", 2.249, 4.765, 13.14], ["Mo", 0.003, 3.177, 13.14], ["Mo", 2.249, 1.589, 13.14], ["Mo", 0.003, 0.0, 13.14], ["Mo", 0.003, 9.53, 13.14], ["Mo", 2.248, 6.353, 10.929], ["Mo", 0.002, 4.765, 10.929], ["Mo", 2.248, 3.177, 10.929], ["Mo", 0.002, 1.588, 10.929], ["Mo", 2.248, 0.0, 10.929], ["Mo", 2.248, 9.529, 10.929], ["Mo", 0.002, 7.941, 10.929], ["Ta", 0.002, 9.53, 17.619], ["Ta", 0.002, 0.0, 17.619], ["Ta", 2.248, 1.588, 17.618], ["Ta", 0.003, 3.177, 17.618], ["Ta", 2.249, 4.765, 17.618], ["Ta", 0.003, 6.353, 17.618], ["Ta", 2.249, 7.941, 17.619], ["Ta", 0.002, 7.942, 20.054], ["Ta", 2.247, 9.531, 20.055], ["Ta", 2.247, 0.001, 20.056], ["Ta", 0.0, 1.588, 20.055], ["Ta", 2.248, 3.176, 20.053], ["Ta", 0.002, 4.765, 20.054], ["Ta", 2.248, 6.353, 20.054], ["Ta", 0.012, 6.356, 22.472], ["Ta", 2.251, 7.945, 22.474], ["Ta", -0.006, 9.531, 22.477], ["Ta", 4.481, 0.0, 22.479], ["Ta", 2.239, 1.588, 22.477], ["Ta", 0.002, 3.175, 22.473], ["Ta", 2.256, 4.764, 22.471], ["Ta", 0.035, 4.762, 24.908], ["Ta", 2.286, 6.354, 24.903], ["Ta", 0.015, 7.945, 24.925], ["Ta", 2.225, 9.533, 24.929], ["Ta", 2.205, 0.003, 24.917], ["Ta", -0.029, 1.589, 24.925], ["Ta", 2.251, 3.175, 24.929], ["Cu", -0.944, 9.919, 27.244], ["Cu", 3.62, 0.047, 27.205], ["Cu", 1.331, 1.295, 27.229], ["Cu", 3.441, 2.529, 27.273], ["Cu", 1.021, 3.756, 27.254], ["Cu", 3.133, 4.986, 27.192], ["Cu", 0.867, 6.227, 27.182], ["Cu", -1.269, 7.461, 27.238], ["Cu", 1.148, 8.687, 27.278], ["Cu", 0.407, 9.94, 29.336], ["Cu", 0.426, 0.046, 29.323], ["Cu", 2.661, 1.267, 29.33], ["Cu", 0.375, 2.497, 29.336], ["Cu", 2.561, 3.739, 29.32], ["Cu", 0.269, 4.982, 29.302], ["Cu", 2.51, 6.222, 29.3], ["Cu", 0.3, 7.464, 29.316], ["Cu", 2.607, 8.708, 29.336], ["Cu", 1.812, 9.929, 31.397], ["Cu", 1.815, 0.042, 31.395], ["Cu", 4.06, 1.272, 31.395], ["Cu", 1.805, 2.507, 31.392], ["Cu", -0.458, 3.744, 31.382], ["Cu", 1.773, 4.982, 31.373], ["Cu", -0.475, 6.219, 31.373], ["Cu", 1.782, 7.456, 31.38], ["Cu", -0.446, 8.694, 31.391]]}, "run_times": ["r²SCAN relaxation of a bulk crystal, in our DFT code, 3 runs (1 atoms): 4 to 5 s each on 8 vCPUs (AMD EPYC).", "r²SCAN relaxation of the bulk crystals on their common plane lattice, in our DFT code (1 atoms): 150 s on 16 vCPUs (Intel Xeon).", "search for the stack's forms with the learned potentials PET-MAD-XS and PET-MAD, 2 runs (108 atoms): 439 to 588 s each on 16 vCPUs (AMD EPYC).", "r²SCAN relaxation of the stack, in our DFT code, 5 runs (106 to 108 atoms): 712 to 3,000 s each on 16 vCPUs (AMD EPYC 9755, Intel Xeon, Intel Xeon 6975P-C).", "r²SCAN single point of a strained bulk crystal, in our DFT code (1 atoms): 39 s on 16 vCPUs (AMD EPYC 9755).", "r²SCAN single point, in our DFT code, 2 runs (108 atoms): 103 to 111 s each on one H100.", "r²SCAN relaxation of one of the parted halves, in our DFT code, 4 runs (35 to 73 atoms): 49 to 243 s each on 16 vCPUs (AMD EPYC, Intel Xeon).", "r²SCAN single point, in our DFT code, 4 runs (35 to 73 atoms): 422 to 2,582 s each on 16 vCPUs (AMD EPYC, Intel Xeon).", "PBEsol relaxation of a bulk crystal, in our DFT code, 2 runs (1 atoms): 5 to 6 s each on 8 vCPUs (AMD EPYC).", "PBEsol single point, in our DFT code, 3 runs (35 to 73 atoms): 250 to 1,147 s each on 16 vCPUs (AMD EPYC, Intel Xeon).", "RPBE relaxation of a bulk crystal, in our DFT code, 2 runs (1 atoms): 5 to 6 s each on 8 vCPUs (AMD EPYC).", "RPBE single point, in our DFT code, 4 runs (35 to 73 atoms): 250 to 3,401 s each on 16 vCPUs (AMD EPYC, Intel Xeon).", "PBEsol single point, in our DFT code, 2 runs (63 to 108 atoms): 31 to 57 s each on one H100.", "RPBE single point, in our DFT code (108 atoms): 56 s on one H100.", "PBEsol single point, in our DFT code, in which at least one calculation stopped for want of memory: 1,155 s on 16 vCPUs (Intel Xeon).", "r²SCAN transmission in our DFT code, 2 runs (188 atoms): 99 to 103 s each on one H100.", "PBEsol transmission in our DFT code (188 atoms): 91 s on one H100.", "LAK transmission in our DFT code (188 atoms): 132 s on one H100."]}